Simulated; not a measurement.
{"formula": "YCuAu", "space_group": "Cmcm", "property": "optical response and colour of a metal", "method": {"name": "r²SCAN", "program": "dft", "known_error": "In our tests on 21 metals, its reflectance near 633 nm missed the measured one by 4 percentage points in the median, but by 19 to 28 in copper, TiN and AuAl₂, and in an earlier test by 38 in VN."}, "notes": ["The spectrum is that of independent particles, without local fields or spin–orbit coupling. The free electrons' damping isn't calculated, but taken as 0.1 eV. The transitions between bands are smeared by 0.1 eV, and their lifetimes, which would smooth peaks and dips, are left out.", "A reflectance is a flat surface's at normal incidence, and the colour is that of its mirror reflection in daylight. They and ε are means over polarisations. The film is free-standing and has that mean ε, and the sunlight is AM1.5G. The sphere is far smaller than the wavelength, and a value for a range is a mean over photon energy. The dip is the lowest clear local minimum from 390 to 750 nm, and its place is only rough.", "r²SCAN puts the filled d bands of Cu and Au too high, so any transitions from them begin too low, in a true metal by some tenths of an eV.", "The lowest plasmon is taken as the first energy at which ε₁ rises through zero with an ε₂ under 2, or under 5 if that zero is sharp. The strongest peak of energy loss can lie far higher. Over 8 eV ε₁ often grazes zero, so the plasmon can be many eV wide, and another zero could have counted. Its energy hasn't been tested against measurement."], "values": {"unscreened_plasma_energy_of_free_electrons_eV": 4.41, "least_unscreened_plasma_energy_over_polarisations_eV": 3.73, "polarisation_of_plasmon_and_onset": "along c", "lowest_plasmon_eV": 11.4, "interband_onset_eV": null, "reflectance_percent": {"450 nm": 47, "550 nm": 44, "633 nm": 46, "650 nm": 48}, "permittivity_at_633_nm": {"ε1": -0.52, "ε2": 12}, "dip_in_reflectance": {"wavelength_nm": 580, "reflectance_percent": 41}, "interband_ε2": {"0.5 eV": 69, "0.75 eV": 46, "1 eV": 24, "1.25 eV": 17, "1.5 eV": 16, "2 eV": 11, "3 eV": 11, "5 eV": 7.1}, "plasmonic_quality_−ε1/ε2_at_633_nm": 0.04, "colour_CIELAB": {"L*": 73, "a*": -2, "b*": -3, "C*": 3}, "sunlight_absorbed_by_an_opaque_piece_percent": 43, "daylight_through_a_10_nm_film_percent": 32, "width_of_hyperbolic_range_eV": 0.0, "absorption_of_a_small_sphere_in_water_um2_per_um3": {"400 to 700 nm": 19, "700 to 1350 nm": 7.8}, "mean_interband_ε2_from_800_to_2500_nm": 32}, "structure": {"cell": {"a": 3.683, "b": 16.456, "c": 3.889}, "sites": [["Y", "4c", 0, 0.1138, 0.25], ["Cu", "4c", 0, 0.4595, 0.25], ["Au", "4c", 0, 0.2981, 0.25]], "relaxed_in": "r²SCAN", "starting_structure": "a calculated one from the Alexandria database"}, "ground_state": {"method": "r²SCAN", "program": "dft", "energy_above_hull_meV_per_atom": 68, "magnetic_order": "none"}, "notes_on_the_results": {"notes": ["The free electrons' plasma energy is 4.41 eV (4.3 along a, 3.7 along b and 5.1 along c). The plasmon is given for light polarised along c, where the crystal conducts best. That polarisation's ε₁ first rises through zero at 2.12 eV, but with an ε₂ of 13 that is too damped to count as a plasmon. The lowest zero that is sharp, or has little loss, is the plasmon at 11.40 eV.", "Up to 8 eV, the mean ε₂ of the transitions between bands has a local peak of 16 at 2.4 eV. For light polarised along c, the ε₂ of the transitions between bands is already over 1 at 0.3 eV, the lowest energy that is looked at, so no onset is given. A clear window, in which it stays under 1 just above the plasmon, is looked for only where the plasmon lies under 5 eV.", "At 633 nm, by axis, ε is 2.6 + 13i along a, −1.8 + 7.5i along b and −2.3 + 14i along c. Depending on the polarisation, it reflects 44% along a, 44% along b and 52% along c, a contrast of 8 points.", "Between 0.5 and 5 eV, a small sphere of it in water absorbs with its most prominent peak at 2.00 eV, where its cross-section for each volume is 18 μm² per μm³ and ε is −1.0 + 7.0i for the polarisation that absorbs most. By 5 eV that cross-section has risen further, to 62. The sphere's plasmon needs ε₁ near −3.5 and a small ε₂.", "From 2.38 eV to 3.78 eV, ε₁ is negative for one polarisation and positive for another, and that is the widest of several such stretches. But to count as hyperbolic it has to be larger in size than ε₂ in both, and no such range is 0.05 eV wide. Within that stretch it comes nearest at 3.03 eV, where ε is 0.33 + 11i along a, 2.4 + 10i along b and −2.6 + 11i along c."]}, "run_times": {"this_property": ["r²SCAN single point with independent-particle optics (6 atoms, 560 k-points, 280-point k-mesh for the optics, 97 bands, k·p interpolation between the k-points): 50 s on 4 vCPUs (AMD EPYC)."]}}